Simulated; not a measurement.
{"formula": "CrFe2Zn", "space_group": "Cmm2", "property": "Bader charges", "method": {"name": "r²SCAN, with Bader's analysis of the density", "program": "our DFT code", "known_error": "In our tests on over 100 crystals, our DFT code's and VASP's mean charges of an element differed by 0.01 e in the median, and by about 0.3 e at most, in perchlorates, where our DFT code's match a calculation with all the electrons."}, "notes": ["Sites are numbered by element in the order of the structure's list, and are given only where an element's atoms differ by 0.05 e or more.", "A Bader charge is not an oxidation state: in a salt it's usually smaller, and in an alloy it also counts how the atoms share the space.", "Our own script averages the atoms' charges, and gives any maximum of the density on a bond between two like atoms of a non-metal or metalloid to those atoms.", "Electrons between the atoms, as in an electride, count as an atom's unless the density has a maximum there.", "The remaining notes are on the crystal's structure and ground state.", "r²SCAN puts the magnetic metals Cr, Fe and Co too low in energy beside many of their compounds, so one that has been made can seem unstable, most of all where that element is among its competing phases.", "r²SCAN can give a metal moments that are too large, or that the real one lacks, and can choose the wrong order."], "caution": "The crystal's structure or ground state is in some doubt; see the notes after the results.", "values": {"mean_charges_e": {"Cr": 0.23, "Fe": -0.04, "Zn": -0.16}, "charges_of_unlike_sites_e": {"Fe1": 0.03, "Fe2": -0.1}, "mean_basin_volumes_Å3": {"Cr": 11.6, "Fe": 11.8, "Zn": 12.7}}, "structure": {"cell": {"a": 2.956, "b": 3.962, "c": 8.192}, "sites": [["Cr", "2a", 0, 0, 0], ["Fe", "2a", 0, 0, 0.4838], ["Fe", "2b", 0, 0.5, 0.2412], ["Zn", "2b", 0, 0.5, 0.7403]], "relaxed_in": "r²SCAN", "starting_structure": "a calculated one from the Alexandria database"}, "ground_state": {"method": "r²SCAN", "program": "our DFT code", "energy_above_hull_meV_per_atom": 201, "magnetic_order": "ferrimagnetic", "kind_of_order_is_decided_in_this_method": false}, "notes_on_the_results": {"notes": ["The remaining notes are on the crystal's structure and ground state.", "The magnetic order is undecided, since the lowest states are too close to rank with confidence."]}, "run_times": {"this_property": ["Our DFT code, r²SCAN single point with Bader charges (4 atoms, 4,232 k-points, spin-polarised): 1.7 min on 16 vCPUs (Intel Xeon)."]}}